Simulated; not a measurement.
{"formula": "Mg5Zn", "space_group": "Cm", "property": "plasma frequency and Fermi velocity", "method": {"name": "r²SCAN", "program": "The DFT code and BoltzTraP2 26.3.1", "known_error": "In our tests on 28 metals, its plasma frequencies missed the measured ones by 13% in the median and were mostly too high, most of all in the magnets Fe and FeSn, at 1.7 and 2.6 times the measured."}, "notes": ["BoltzTraP2 interpolated the bands from 3326 irreducible k-points. The sums over the Fermi surface are at 300 K, without spin–orbit coupling. The plasma frequency is Drude's, unscreened. All electrons are taken to have one mean free path λ, which isn't calculated. Correlations that make electrons heavier are left out."], "values": {"plasma_frequency_eV": 6.78, "rms_fermi_velocity_1e5_m_per_s": 10.5, "resistivity_times_mean_free_path_1e-16_ohm_m2": 11.8, "lowest_plasma_frequency_eV": 6.54, "highest_plasma_frequency_eV": 7.14, "resistivity_times_mean_free_path_along_best_axis_1e-16_ohm_m2": 11.0, "resistivity_times_mean_free_path_along_worst_axis_1e-16_ohm_m2": 12.3}, "structure": {"cell": {"a": 11.32, "b": 3.19, "c": 7.203, "beta": 106.04}, "sites": [["Mg", "2a", 0, 0, 0], ["Mg", "2a", 0.0304, 0, 0.6028], ["Mg", "2a", 0.3106, 0, 0.6896], ["Mg", "2a", 0.359, 0, 0.2398], ["Mg", "2a", 0.6533, 0, 0.3377], ["Zn", "2a", 0.6998, 0, 0.9339]], "relaxed_in": "r²SCAN", "starting_structure": "a calculated one from the Alexandria database"}, "ground_state": {"method": "r²SCAN", "program": "dft", "energy_above_hull_meV_per_atom": 41, "magnetic_order": "none"}, "notes_on_the_results": {"notes": ["The plasma frequency is 7.14 eV at 13° from a, 6.64 at 13° from the normal to the ab plane and 6.54 along b, with a root mean square of 6.78. On their own k-mesh, these sums have 0.33 states per eV and atom at the Fermi level.", "The resistivity times λ is 11.0 × 10⁻¹⁶ Ω m² at 17° from a, 12.1 along b and 12.3 at 17° from the normal to the ab plane, with a harmonic mean of 11.8."]}, "run_times": {"this_property": ["r²SCAN single point with band energies, 8 runs (6 atoms, 400 k-points): from 10 s (bands at 176 k-points) to 45 s (bands at 1,663 k-points) on 16 vCPUs (Intel Xeon), summing to 3.2 min.", "BoltzTraP2, band interpolation and Boltzmann transport, 3 runs (6 atoms, 4 bands): from 9 s (176 irreducible k-points) to 15 s (1,352 irreducible k-points) on 4 vCPUs (Intel Xeon), summing to 34 s.", "BoltzTraP2, band interpolation and Boltzmann transport (6 atoms, 4 bands, 3,326 irreducible k-points): 29 s on 32 vCPUs (AMD EPYC).", "Together these used 69 vCPU-minutes."]}}